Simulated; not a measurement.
{"formula": "InGaSe2", "space_group": "I4/mcm", "property": "relaxed structure and formation energy", "method": {"name": "r²SCAN+rVV10", "program": "dft"}, "notes": ["The hull is built from a list of measured and predicted phases of these elements, in the same method. Most of those were relaxed by a learned potential and then loosely by DFT, which in a few left the potential's cell as it was.", "The states at the Fermi level are averaged over about 0.1 eV.", "The formation energy is relative to fcc In, α-Ga and trigonal Se."], "caution": "Some of these results are doubtful; see the notes after them.", "structure": {"cell": {"a": 8.15, "c": 6.045}, "sites": [["In", "4c", 0, 0, 0], ["Ga", "4b", 0, 0.5, 0.25], ["Se", "8h", 0.163, 0.663, 0]], "relaxed_in": "r²SCAN+rVV10", "before_relaxation": {"source": "a calculated one from the Materials Project", "space_group": "I4cm", "cell": {"a": 8.244, "c": 6.313}, "sites": [["In", "4a", 0, 0, 0], ["Ga", "4b", 0.5, 0, 0.1512], ["Se", "8c", 0.1613, 0.6613, 0.4021]]}}, "values": {"formation_energy_eV_per_atom": -0.627, "energy_above_hull_meV_per_atom": 38, "cohesive_energy_eV_per_atom": 3.4, "band_gap_eV": 0.0, "states_at_fermi_level_per_eV_per_atom": 0.07, "unenhanced_sommerfeld_coefficient_mJ_per_K2_per_mol_of_atoms": 0.16, "density_g_per_cm3": 5.67, "volume_Å3_per_atom": 25.1, "magnetic_order": "none", "dimensions_of_bonding": 3, "is_polar": false, "nearest_neighbours_Å": {"Ga–Se": 2.41, "In–In": 3.02}, "neighbours": {"In": "2 In at 3.02 Å and 4 Se at 3.05 Å", "Ga": "4 Se at 2.41 Å [GaSe₄ tetrahedron, angles 102 to 113°]", "Se": "2 Ga at 2.41 Å (78° apart) and 2 In at 3.05 Å"}, "shortest_distances_of_other_pairs_Å": {"Ga–Ga": 3.02}, "lowest_mixture_of_other_formulas": [{"formula": "GaSe", "space_group": "R3m", "share_of_atoms": 0.5, "formation_energy_eV_per_atom": -0.676, "structure_is_from": "the Materials Project"}, {"formula": "InSe", "space_group": "R3m", "share_of_atoms": 0.5, "formation_energy_eV_per_atom": -0.654, "structure_is_from": "the Materials Project"}], "energy_above_that_mixture_meV_per_atom": 38}, "notes_on_the_results": {"notes": ["DFT reaches this structure both by itself and after a learned potential has taken the relaxation's first steps. No distortion of lower symmetry was looked for, except any that an order of spins or orbitals brings, so the crystal may be unstable against one.", "The crystal's relaxation began in space group I4cm with 8 atoms in the primitive cell, and ended within 0.03 Å of the higher symmetry of space group I4/mcm.", "Through its 4 Se, In shares corners with 4 In (In–Se–In 142°) and 8 Ga. Through its 4 Se, Ga shares edges with 2 Ga, and corners with 8 In.", "Learned potentials relaxed some other structures of this formula and put them higher, and DFT didn't calculate them, so one may still be lower.", "No moments survive from a start with parallel spins.", "It has no gap, as the valence and conduction bands overlap, by at least 0.63 eV."], "on_the_method": {"known_error": "On compounds with a large volume per atom in our tests, it missed measured formation enthalpies by 0.06 eV per atom and volumes by 1.7% on average. Its competing phases and elements may have used any of our builds. Put on one zero, their energies agreed within 0.13 meV per atom in nine of ten, but about one magnetic run in fifty ended in another state."}}, "run_times": {"relaxation_and_ground_state": ["The learned potential PET-MAD, first guess at the structure, which DFT may not use (8 atoms): 11 s on 4 vCPUs (AMD EPYC).", "r²SCAN+rVV10 single point, 5 runs (8 atoms): from 10 s (192 k-points, light settings) to 20 s (45 k-points, spin-polarised) on 4 vCPUs (AMD EPYC), summing to 74 s.", "r²SCAN+rVV10 relaxation, 3 runs (8 atoms): from 8 s (192 k-points, 2 steps) to 12 s (8×8×8 k-mesh, 4 steps) on 16 vCPUs (AMD EPYC), summing to 32 s.", "r²SCAN+rVV10 relaxation (8 atoms, 96 k-points, 6 steps): 20 s on 4 vCPUs (AMD EPYC).", "r²SCAN+rVV10 single point with band energies, 2 runs (8 atoms, 256 k-points): 11 s (bands at 146 k-points) and 19 s (bands at 353 k-points) on 16 vCPUs (AMD EPYC).", "r²SCAN+rVV10 single point with band energies, 2 runs (8 atoms, 256 k-points): 13 s (bands at 19 k-points) and 13 s (bands at 10 k-points) on 4 vCPUs (AMD EPYC).", "Together these used 25 vCPU-minutes."]}}